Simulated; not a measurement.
{"formula": "SrNpVO6", "space_group": "P312", "property": "relaxed structure and formation energy", "method": {"name": "r²SCAN", "program": "dft", "known_error": "On compounds of Pa to Cm in our tests, with or without rVV10, it missed over 50 measured formation enthalpies by 0.07 to 0.08 eV per atom and 147 volumes by 2.2% on average."}, "notes": ["A learned potential took the relaxation's first steps, and DFT finished it. No distortion of lower symmetry was looked for, except any that an order of spins or orbitals brings, so the crystal may be unstable against one.", "The values with spin–orbit coupling rest on a further run, with no atom moved and the spins started along c. All the others leave it out. With Pa to Cm we haven't tested the coupling's effect on the formation energy against measurement, and it can differ much between functionals and between programs.", "The hull is built from a list of measured and predicted phases of these elements, in the same method. Most of those were relaxed by a learned potential and then loosely by DFT, which in a few left the potential's cell as it was.", "In our tests the cohesive energies of 22 transition metals missed by 0.4 eV per atom on average, and a compound carries its elements' errors in proportion.", "In our tests the cohesive energies of Th to Cm missed by up to 1 eV per atom.", "Our list of phases has no other structure of this formula, so none was compared.", "A partly filled 5f shell has several states in r²SCAN, and a calculation can end in one that is up to 0.1 eV per atom above the lowest, with another gap and another ranking of the magnetic orders.", "The moments on neptunium are the spins alone, without the orbital moment, which opposes the spin and is usually as large or larger. The real moments on neptunium, and their order, may be quite different, or they may vanish.", "Neptunium has no stable isotope, so this crystal is radioactive.", "r²SCAN can choose the wrong magnetic order, or give one to a crystal that really has none."], "caution": "Some of these results are doubtful; see the notes after them.", "structure": {"cell": {"a": 5.346, "c": 5.286}, "sites": [["Sr", "1a", 0, 0, 0], ["Np", "1d", "1/3", "2/3", 0.5], ["V", "1f", "2/3", "1/3", 0.5], ["O", "6l", 0.3824, 0.0189, 0.298]], "relaxed_in": "r²SCAN", "before_relaxation": {"source": "a calculated one from the Alexandria database", "space_group": "P312", "cell": {"a": 5.411, "c": 5.345}, "sites": [["Sr", "1a", 0, 0, 0], ["Np", "1d", "1/3", "2/3", 0.5], ["V", "1f", "2/3", "1/3", 0.5], ["O", "6l", 0.3785, 0.0138, 0.2982]]}}, "values": {"formation_energy_eV_per_atom": -3.018, "energy_above_hull_meV_per_atom": 124, "cohesive_energy_eV_per_atom": 6.12, "band_gap_eV": 0.36, "gap_is_direct": false, "least_direct_gap_eV": 0.6, "density_g_per_cm3": 5.99, "volume_Å3_per_atom": 14.54, "magnetic_order": "ferromagnetic", "kind_of_order_is_decided_in_this_method": false, "net_moment_μB_per_formula_unit": 2.0, "formation_energy_with_spin_orbit_eV_per_atom": -3.051, "band_gap_with_spin_orbit_eV": 0.36, "dimensions_of_bonding": 3, "is_polar": false, "nearest_neighbours_Å": {"V–O": 1.93, "Np–O": 2.06, "Sr–O": 2.54}, "neighbours": {"Sr": "6 O at 2.54 Å [SrO₆ octahedron, angles 86 to 97°]", "Np": "6 O at 2.06 Å [NpO₆ octahedron, angles 76 to 96°]", "V": "6 O at 1.93 Å [VO₆ octahedron, angles 82 to 94°]", "O": "1 V at 1.93 Å, 1 Np at 2.06 Å and 1 Sr at 2.54 Å"}, "shortest_distances_of_other_pairs_Å": {"Np–V": 3.09}, "lowest_mixture_of_other_formulas": [{"formula": "Sr2V2O7", "space_group": "P-1", "share_of_atoms": 0.611, "formation_energy_eV_per_atom": -3.033, "structure_is_from": "the Materials Project"}, {"formula": "Np2O5", "space_group": "C2/c", "share_of_atoms": 0.389, "formation_energy_eV_per_atom": -3.315, "structure_is_from": "the Materials Project"}], "energy_above_that_mixture_meV_per_atom": 124}, "notes_on_the_results": {"notes": ["Through its 6 O, Sr shares corners with 6 Np and 6 V. Through its 6 O, Np shares edges with 3 V, and corners with 6 Sr. Through its 6 O, V shares edges with 3 Np, and corners with 6 Sr.", "The formation energy is relative to fcc Sr (ferromagnetic in r²SCAN, unlike the real metal; the moments lower that metal by about 8 meV per Sr atom), α-Np, bcc V and O₂ molecules.", "The magnetic order is undecided, since the lowest states are too close to rank with confidence.", "The gap depends on the order: in r²SCAN and on the same k-points, another state, with opposed spins and no net moment, has a gap that is 0.10 eV wider.", "The band gap is indirect, from A to a point near k = (0.66, −0.33, 0.31). Both edges of the gap belong to the majority spin. The least direct gap within one spin lies at a point near k = (0.67, −0.33, 0.43). r²SCAN puts the filled 5f levels of neptunium too high and the empty ones too low, so the real gap may be much wider than r²SCAN's, as it was by 1.5 to 2 eV in our tests of three dioxides. Here k is in the reciprocal axes of the conventional cell.", "Spin–orbit coupling changes the gap by at most a third, and on average narrows the direct gaps by under a third of the least one, so the bands are taken not to be inverted by it."]}, "run_times": {"relaxation_and_ground_state": ["The learned potential PET-OMat, first guess at the structure, which DFT may not use (9 atoms): 9 s on 4 vCPUs (AMD EPYC).", "r²SCAN single point, 13 runs: from 15 s (9 atoms, 5×5×5 k-mesh, light settings) to 1.9 min (9 atoms, 384 k-points, spin-polarised) on 4 vCPUs (Intel Xeon), summing to 12 min.", "r²SCAN single point, 14 runs (spin-polarised): from 11 s (9 atoms, 5×5×5 k-mesh, light settings) to 3.1 min (36 atoms, 48 k-points, light settings) on 16 vCPUs, summing to 9.8 min.", "r²SCAN relaxation (9 atoms, 150 k-points, spin-polarised, 6 steps): 47 s on 16 vCPUs (Intel Xeon).", "r²SCAN single point with band energies, 2 runs (9 atoms, 392 k-points, spin-polarised): 28 s (bands at 42 k-points) and 31 s (bands at 117 k-points) on 16 vCPUs (Intel Xeon).", "r²SCAN single point with band energies, 2 runs (9 atoms, spin-polarised): 51 s (5×5×5 k-mesh, bands at 17 k-points) and 2.0 min (392 k-points, bands at 27 k-points) on 4 vCPUs (Intel Xeon).", "r²SCAN+SOC single point with band energies, 2 runs (9 atoms, 5×5×5 k-mesh): 53 s (bands at 17 k-points) and 2.1 min (with a search for the band edges over many further k-points) on 16 vCPUs (Intel Xeon).", "Together these used 4.8 vCPU-hours."]}}